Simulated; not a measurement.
{"formula": "AgCd2InSe4", "space_group": "I-42m", "property": "point defect", "of": {"defect": "Sr on Ag's site"}, "method": {"name": "HSE06 supercell at one k-point, with the atoms held where r²SCAN+rVV10 left them after a search in PBEsol, and corrected for its size", "program": "VASP 6.6.1, with our DFT code for the band gap and the permittivities, and pydefect 0.10.1 for the correction", "known_error": "Twenty donors' levels were 0.13 eV from measured ones on average, but the eight deeper than 0.1 eV were 0.3 off and the worst 1.2."}, "notes": ["Charges from +1 to −1 were calculated, in a supercell of 48 atoms whose images lie 11.4 Å apart. There, at one mean-value k-point, away from Γ, VASP relaxed eight defect structures with PBEsol, and then, with r²SCAN+rVV10, the best at each charge that the defect held. A relaxation stops, often at its first step in the second functional, once it is predicted to gain under 4 meV more in the first or 8 meV in the second, and that gain is counted. One that runs out of steps may have up to 50 meV left. The size correction (after Kumagai and Oba) uses a static permittivity of 10.4 to 10.6 by axis.", "Only the nearest neighbours are listed, so longer bonds may be left out.", "A shallow level's depth isn't the hybrid's own, since the model takes its mass and permittivity from the study in r²SCAN.", "The remaining notes are on the crystal's structure and ground state.", "r²SCAN+rVV10 puts Cu's and Ag's filled d levels too high, so such a compound's gap is typically 0.6 to 1.1 eV too narrow, and can close."], "caution": "Some of these results are doubtful; see the notes after them.", "structure": {"cell": {"a": 6.115, "c": 11.978}, "sites": [["Ag", "2a", 0, 0, 0], ["Cd", "4d", 0, 0.5, 0.25], ["In", "2b", 0, 0, 0.5], ["Se", "8i", 0.2468, 0.2468, 0.3769]], "relaxed_in": "r²SCAN+rVV10", "starting_structure": "a calculated one from the Alexandria database"}, "values": {"host_band_gap_eV": 1.19, "stable_charges": [1, 0], "transition_levels": [{"charges": "+1/0", "above_valence_band_eV": 1.18, "below_conduction_band_eV": 0.01, "kind": "shallow donor"}]}, "ground_state": {"method": "r²SCAN+rVV10", "program": "our DFT code", "energy_above_hull_meV_per_atom": 1, "magnetic_order": "none"}, "notes_on_the_results": {"notes": ["VASP then ran HSE06 on two of the defect's structures and on the perfect cell, with the atoms held. Those are the states that were stable in r²SCAN or might become so, and the hybrid hasn't tested any other charge. The valence-band top is the perfect cell's highest level, moved by r²SCAN's step from its k-point to the true top, and the gap of 1.2 eV is HSE06's by our DFT code.", "As the Fermi level rises through the gap, the defect's charge goes from +1 to 0. (+1/0) is shallow: no deeper state of its electron was found, and a hydrogen-like model with a calculated band mass of 0.1 free-electron masses binds it by roughly 0.013 eV. No negative state was found to be stable in the gap.", "Counting from the valence-band top, the study from r²SCAN+rVV10's energies, in the same gap, has (+1/0) shallow, about 0.013 eV from the conduction-band bottom by a hydrogen-like model.", "At a charge of +1, it has 4 Se at 2.92 Å, where Ag had 4 Se at 2.64 Å.", "In HSE06 some of the charge is in a band at a charge of 0, so that state is left out.", "At a charge of −1 the extra electrons spread widely from each of the search's usual starting structures that settled in PBEsol, whose conduction band lies too low. So four distorted starting structures were relaxed again at a k-point where that band lies 0.62 eV higher. None gave a settled structure with those electrons localised in the gap. A DX centre isn't ruled out.", "These further numbers aren't settled. A state at a charge of 0 isn't counted, since some of the charge is in a band. If it is counted, then by HSE06's own states, at +1 and 0, (+1/0) lies 0.85 eV inside the conduction band. The energy of so spread an electron depends on the cell. At its one k-point, the perfect crystal's lowest empty level lies 1.08 eV above the conduction-band bottom, and the electron gains up to 0.10 eV by exchange with itself."]}, "run_times": {"this_property": ["Our DFT code, r²SCAN single point, 2 runs (8 atoms): 6 s (75 k-points) and 12 s (200 k-points) on 4 vCPUs (Intel Xeon 6975P-C).", "Our DFT code, r²SCAN single point with band energies, 3 runs (8 atoms): from 8 s (75 k-points, bands at 4 k-points) to 14 s (5×5×5 k-mesh, bands at 70 k-points) on 4 vCPUs, summing to 31 s.", "Our DFT code, HSE06 single point (8 atoms, 75 k-points): 36 s on 16 vCPUs (AMD EPYC).", "Our DFT code, r²SCAN DFPT Γ-point phonons, permittivity and Born charges with their ground state (8 atoms, 200 k-points, further k-points of its own for the field's response): 4.3 min on 4 vCPUs (Intel Xeon 6975P-C).", "pydefect, finite-size charge corrections, 9 runs: 2 to 3 s each on 4 vCPUs, summing to 21 s.", "Its runs, timed or not, include those on the perfect crystal, and the semilocal search for the defect's structures."]}}